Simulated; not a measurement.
{"formula": "Ba2Cu(PO4)2", "space_group": "C2/m", "property": "dielectric response", "method": {"name": "r²SCAN finite displacements for the vibrations and the Born charges, by forces and Berry phases, and HSE06 perturbation theory for the electronic permittivity, at 0 K, in its magnetic order and averaged over that order's domains", "program": "dft", "known_error": "In our tests of this method on magnetic insulators in which HSE06 gave a value, most of them with a U, the electronic permittivity was typically 5% from the measured one (12 crystals, whose mean errors reached 10%), and the static one typically 7% (15, many measured at room temperature, whose mean errors reached 21%)."}, "notes": ["Perturbation theory here doesn't take r²SCAN with spin, so the electronic permittivity is HSE06's, on the same structure.", "The indices and the reflectance, at normal incidence, hold well below the gap and above the vibrations, and the polarisability is by Clausius and Mossotti's relation. A single permittivity is a mean over directions, and the single index and the reflectance follow from the mean electronic permittivity. The principal indices are listed lowest first, and the birefringence is their spread.", "Tensors have x along a and y in the plane of a and b, and a Born tensor is that of the atom at its site's listed position, with a row for each direction of the field. An element's sites are numbered in the structure's order.", "The listed frequencies are harmonic, at Γ and transverse, with each degenerate set given once. Stability away from Γ wasn't calculated.", "The remaining notes are on the crystal's structure and ground state.", "r²SCAN can choose the wrong magnetic order, or give one to a crystal that really has none."], "caution": "The crystal's structure or ground state is in some doubt; see the notes after the results.", "structure": {"cell": {"a": 12.198, "b": 5.144, "c": 6.894, "beta": 105.61}, "sites": [["Ba", "4i", 0.3261, 0, 0.2854], ["Cu", "2a", 0, 0, 0], ["P", "4i", 0.3673, 0, 0.7987], ["O", "4i", 0.2455, 0, 0.6585], ["O", "4i", 0.4539, 0, 0.6768], ["O", "8j", 0.1215, 0.256, 0.0624]], "relaxed_in": "r²SCAN", "starting_structure": "a calculated one from the Materials Project"}, "values": {"static_permittivity": 6.45, "electronic_permittivity": 2.67, "ionic_permittivity": 3.78, "refractive_index": 1.63, "principal_refractive_indices": [1.594, 1.647, 1.659], "birefringence": 0.065, "reflectance_below_the_gap": 0.058, "electronic_polarisability_Å3_per_formula_unit": 17.8, "static_permittivity_tensor": [[5.89, 0, -0.21], [0, 6.65, 0], [-0.21, 0, 6.8]], "electronic_permittivity_tensor": [[2.68, 0, 0.07], [0, 2.75, 0], [0.07, 0, 2.57]], "born_charges_e": [{"site": "Ba", "mean": 2.65, "tensor": [[2.87, 0, -0.02], [0, 2.35, 0], [-0.05, 0, 2.74]]}, {"site": "Cu", "mean": 1.82, "tensor": [[1.85, 0, 0.5], [0, 2.79, 0], [0.64, 0, 0.83]]}, {"site": "P", "mean": 3.34, "tensor": [[2.83, 0, 0.31], [0, 3.86, 0], [-0.23, 0, 3.34]]}, {"site": "O1", "mean": -1.78, "tensor": [[-1.8, 0, -0.5], [0, -1.82, 0], [-0.33, 0, -1.71]]}, {"site": "O2", "mean": -1.68, "tensor": [[-2.2, 0, 0.25], [0, -1.0, 0], [0.41, 0, -1.84]]}, {"site": "O3", "mean": -1.72, "tensor": [[-1.31, -0.19, -0.14], [-0.19, -2.39, -0.62], [-0.06, -0.52, -1.47]]}], "infrared_active_frequencies_cm-1": [121, 125, 131, 143, 178, 211, 218, 308, 324, 446, 464, 531, 562, 611, 931, 939, 1008, 1093], "permittivity_that_each_adds": [0.29, 0.75, 0.22, 0.26, 0.65, 0.38, 0.0, 0.47, 0.09, 0.0, 0.03, 0.11, 0.05, 0.05, 0.21, 0.01, 0.11, 0.1], "other_optical_frequencies_cm-1": [70, 87, 106, 111, 157, 167, 210, 245, 273, 409, 423, 550, 567, 609, 930, 942, 1042, 1112], "highest_polar_longitudinal_frequency_cm-1": 1155}, "ground_state": {"method": "r²SCAN", "program": "dft", "energy_above_hull_meV_per_atom": 0, "magnetic_order": "antiferromagnetic"}, "notes_on_the_results": {"notes": ["Of the 3.78 that the ions add to the mean permittivity, 0.75 comes from the vibration at 125 cm⁻¹ (kinetic energy 42% Ba, 33% Cu and 19% O), 0.65 from that at 178 cm⁻¹ (46% O, 21% Ba, 19% Cu and 14% P) and 0.47 from that at 308 cm⁻¹ (53% O and 44% Cu). The lowest vibration that adds 0.1 or more is at 121 cm⁻¹ (36% Ba, 29% Cu and 29% O), and adds 0.29. The polar vibrations' mean frequency, weighted by what each adds and taken over inverse squares, is 171 cm⁻¹.", "The lowest optical vibration's kinetic energy is 59% Ba and 32% O, and the highest one's 58% O and 41% P.", "The structure's symmetry forbids piezoelectricity.", "For comparison, the crystal was relaxed again and calculated wholly in PBEsol, with a U of 7 eV on Cu. Its volume there is 1.6% smaller. That gives a mean electronic permittivity of 3.09 and a static one of 7.15, with the lowest vibration at 69 cm⁻¹. That relaxation, and any run in PBEsol with phonons or Berry phases, count in this record's times, but not in its values.", "The remaining notes are on the crystal's structure and ground state.", "Without a U, the gap in r²SCAN of a compound with moments on an open d shell can be several times too narrow."]}, "run_times": {"this_property": ["r²SCAN finite-difference Γ-point phonons with their ground state (26 atoms, 48 k-points, spin-polarised): 70 min on 16 vCPUs (AMD EPYC).", "r²SCAN single point with Berry-phase polarisation, 40 runs (26 atoms, 75 k-points, spin-polarised): 1.9 to 3.5 min each on 16 vCPUs (AMD EPYC), summing to 2.0 h.", "HSE06 single point (26 atoms, 12 k-points, spin-polarised): 30 s on 16 vCPUs (AMD EPYC).", "HSE06 DFPT permittivity and Born charges with their ground state (26 atoms, 12 k-points, spin-polarised): 16 min on 32 vCPUs (AMD EPYC).", "PBEsol+U single point, 3 runs (26 atoms, spin-polarised): from 8 s (24 k-points) to 19 s (108 k-points) on 16 vCPUs (AMD EPYC), summing to 38 s.", "PBEsol+U search for the lowest filling of the orbitals (26 atoms, 8 k-points, spin-polarised, light settings): 25 s on 4 vCPUs (AMD EPYC).", "PBEsol+U relaxation (26 atoms, 24 k-points, spin-polarised, 6 steps): 15 s on 16 vCPUs (AMD EPYC).", "PBEsol+U single point with band energies, 2 runs (26 atoms, 108 k-points, spin-polarised): 29 s (bands at 38 k-points) and 34 s (bands at 76 k-points) on 16 vCPUs (AMD EPYC).", "PBEsol+U DFPT Γ-point phonons, permittivity and Born charges with their ground state (26 atoms, 48 k-points, 4×4×4 k-mesh for the field's response in a reduced basis, spin-polarised): 55 min on 16 vCPUs (AMD EPYC).", "Together these used 75 vCPU-hours."]}}